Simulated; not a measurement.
{"formula": "Sr2ZnSn2OS6", "space_group": "P-42_1m", "property": "relaxed structure and ground state", "method": {"name": "r²SCAN", "program": "VASP 6.6.1", "in_general": "The crystal is relaxed with density functional theory in VASP, a plane-wave PAW code, using r²SCAN, a meta-GGA functional, with spin. DFT starts from a learned potential's guess (PET-MAD or PET-OMat) where that lies near the starting structure, and from the starting structure too where the guess goes far. A few collinear magnetic orders are tried wherever a moment survives, and the relaxation keeps the starting symmetry unless such an order lowers it. All this is at 0 K, for perfectly ordered crystals, without zero-point energy, spin–orbit coupling, a Hubbard U or long-range dispersion forces. VASP gives the energies, forces and stresses, and our own optimiser moves the atoms and the cell, with the stress corrected for the finite cutoff."}, "structure": {"cell": {"a": 9.709, "c": 6.372}, "sites": [["Sr", "4e", 0.1569, 0.6569, 0.4905], ["Zn", "2a", 0, 0, 0], ["Sn", "4e", 0.3669, 0.8669, 0.9312], ["O", "2c", 0, 0.5, 0.2096], ["S", "4e", 0.3664, 0.8664, 0.2978], ["S", "8f", 0.0631, 0.1637, 0.2486]], "relaxed_in": "r²SCAN", "starting_structure": "a measured one from the Crystallography Open Database", "before_relaxation": {"space_group": "P-42_1m", "cell": {"a": 9.664, "c": 6.33}, "sites": [["Sr", "4e", 0.1571, 0.6571, 0.4916], ["Zn", "2a", 0, 0, 0], ["Sn", "4e", 0.3664, 0.8664, 0.9294], ["O", "2c", 0, 0.5, 0.2106], ["S", "4e", 0.366, 0.866, 0.296], ["S", "8f", 0.0637, 0.1642, 0.2521]]}}, "values": {"volume_Å3_per_atom": 25.02, "density_g_per_cm3": 3.8, "formation_energy_eV_per_atom": -1.415, "cohesive_energy_eV_per_atom": 4.07, "band_gap_eV": 2.47, "least_direct_gap_eV": 2.51, "magnetic_order": "none"}, "measured": ["The calculation began from the structure of COD 1566786 (Cheng et al., Chemical Science, 2022, doi:10.1039/D2SC00099G)."], "notes_on_the_results": {"notes": ["Relaxed Sr₂ZnSn₂OS₆: space group P-42_1m, 24 atoms in the primitive cell, 25.02 Å³ per atom, 3.80 g/cm³", "Neighbours: Sr has 1 O at 2.80 Å and 7 S (3 at 3.13, 2 at 3.16 and 2 at 3.19 Å). Zn has 4 S at 2.33 Å [ZnS₄ tetrahedron, angles 94 to 118°]. Sn has 1 O at 2.04 Å and 3 S (1 at 2.34 and 2 at 2.38 Å) [SnOS₃ tetrahedron, angles 98 to 119°]. O has 2 Sn at 2.04 Å (128° apart) and 2 Sr at 2.80 Å. S1 has 1 Sn at 2.34 Å and 3 Sr at 3.13 Å. S2 has 1 Zn at 2.33 Å, 1 Sn at 2.38 Å (Zn–S–Sn 108°) and 2 Sr at 3.16 and 3.19 Å. The shortest Sn–Sn distance is 3.65 Å, Zn–Sn 3.81 Å and Sr–Sn 3.90 Å.", "Formation energy: −1.415 eV per atom, from fcc Sr (space group Fm-3m, ferromagnetic in r²SCAN, unlike the real metal; the moments lower it by about 8 meV per atom), hcp Zn (space group P6_3/mmc), grey Sn (space group Fd-3m), O₂ molecules and orthorhombic S₈ (space group Fddd).", "Magnetism: no moments survive from a start with parallel spins.", "Band gap (r²SCAN): 2.47 eV, indirect, from M to Γ. The least direct gap is 2.51 eV, at Γ."]}, "run_times": {"this_calculation": ["The learned potential PET-MAD, first guess at the structure, which DFT may not use (24 atoms): 14 s on 4 vCPUs (AMD EPYC).", "VASP, r²SCAN single point (24 atoms, 8 k-points, spin-polarised, light settings): 12 min on 4 vCPUs (AMD EPYC).", "VASP, r²SCAN single point (24 atoms, 45 k-points): 6.2 min on 16 vCPUs (AMD EPYC).", "The learned potential PET-OMat, finite-difference Hessian to precondition DFT's relaxation (24 atoms): 13 s on 4 vCPUs (AMD EPYC).", "VASP, r²SCAN relaxation (24 atoms, 8 k-points, 4 steps): 13 min on 16 vCPUs (AMD EPYC).", "VASP, r²SCAN single point with band energies (24 atoms, 16 k-points, bands at 50 k-points): 21 min on 16 vCPUs (AMD EPYC).", "Together these used 11 vCPU-hours."]}}